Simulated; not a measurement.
{"formula": "Cu2BeSnSe4", "space_group": "I-4", "property": "point defect", "of": {"defect": "Be on Cu's site", "site": ["Cu", "2c", 0, 0.5, 0.25]}, "method": {"name": "HSE06 supercell at one k-point, with the atoms held where r²SCAN left them after a search in PBEsol, and corrected for its size", "program": "VASP 6.6.1, with our DFT code for the band gap and the permittivities, and pydefect 0.10.1 for the correction"}, "notes": ["Only the nearest neighbours are listed, so longer bonds may be left out.", "A shallow level's depth isn't the hybrid's own, since the model takes its mass and permittivity from the study in r²SCAN.", "The remaining notes are on the crystal's structure and ground state.", "r²SCAN puts Cu's and Ag's filled d levels too high, so such a compound's gap is typically 0.6 to 1.1 eV too narrow, and can close."], "caution": "Some of these results are doubtful; see the notes after them.", "values": {"host_band_gap_eV": 1.2, "stable_charges": [1, 0], "transition_levels": [{"charges": "+1/0", "above_valence_band_eV": 1.19, "below_conduction_band_eV": 0.01, "kind": "shallow donor"}]}, "structure": {"cell": {"a": 5.593, "c": 11.016}, "sites": [["Cu", "2a", 0, 0, 0], ["Cu", "2c", 0, 0.5, 0.25], ["Be", "2b", 0, 0, 0.5], ["Sn", "2d", 0, 0.5, 0.75], ["Se", "8g", 0.224, 0.2507, 0.3871]], "relaxed_in": "r²SCAN", "starting_structure": "a calculated one, made by putting other elements into a structure from the Materials Project or the Crystallography Open Database and relaxing it with the learned potential PET-OMat"}, "ground_state": {"method": "r²SCAN", "program": "our DFT code", "energy_above_hull_meV_per_atom": 18, "magnetic_order": "none"}, "notes_on_the_results": {"notes": ["Charges from +1 to −1 were calculated, in a supercell of 48 atoms whose images lie 10.4 Å apart. There, at one mean-value k-point, away from Γ, VASP relaxed twelve defect structures with PBEsol, and then, with r²SCAN, the best at each charge that the defect held. A relaxation stops, often at its first step in the second functional, once it is predicted to gain under 4 meV more in the first or 8 meV in the second, and that gain is counted. One that runs out of steps may have up to 50 meV left. The size correction (after Kumagai and Oba) uses a static permittivity of 11.9 to 12.5 by axis, from our DFT code's perturbation theory with r²SCAN. That functional gives this crystal a direct gap of only 0.48 eV, so the permittivity is a rough one, from a coarse k-mesh that avoids the points of high symmetry. Of two sites it is on the one that is lowest at a charge of +1, by 0.09 eV in PBEsol. Its other charges were started only there, and on another site its levels may differ.", "VASP then ran HSE06 on three of the defect's structures and on the perfect cell, with the atoms held. Those are the states that were stable in r²SCAN or might become so, and the hybrid hasn't tested any other charge. The valence-band top is the perfect cell's highest level, moved by r²SCAN's step from its k-point to the true top, and the gap of 1.2 eV is HSE06's by our DFT code. These values leave out spin–orbit coupling, which narrows the ground state's gap by 0.03 eV.", "As the Fermi level rises through the gap, the defect's charge goes from +1 to 0. (+1/0) is shallow: no deeper state of its electron was found, and a hydrogen-like model with a calculated band mass of 0.14 free-electron masses binds it by roughly 0.013 eV. No negative state was found to be stable in the gap (though the crossing (+1/−1) lies only 0.08 eV inside the conduction band).", "Counting from the valence-band top, the study from r²SCAN's energies, in the same gap, has (+1/0) shallow, about 0.013 eV from the conduction-band bottom by a hydrogen-like model.", "At a charge of +1, it has 4 Se at 2.29 Å, where Cu had 4 Se at 2.41 Å."], "on_the_method": {"known_error": "This sort of defect wasn't checked systematically, but donors' levels deeper than 0.1 eV were 0.3 eV from measured ones on average, and anion vacancies' 0.5 eV."}}, "run_times": {"this_property": ["Our DFT code, r²SCAN single point (8 atoms, 4×4×4 k-mesh): 7 s on 4 vCPUs (AMD EPYC).", "Our DFT code, HSE06 single point with band energies (8 atoms, 5×5×5 k-mesh, bands at 1 k-point): 70 s on 16 vCPUs (AMD EPYC).", "Our DFT code, r²SCAN single point with band energies (8 atoms, 128 k-points, bands at 4 k-points): 10 s on 4 vCPUs (AMD EPYC).", "Our DFT code, r²SCAN DFPT permittivity and Born charges with their ground state (8 atoms, 4×4×4 k-mesh): 12 min on 4 vCPUs (AMD EPYC).", "Our DFT code, r²SCAN DFPT Γ-point phonons with their ground state (8 atoms, 4×4×4 k-mesh): 11 min on 16 vCPUs (AMD EPYC).", "pydefect, finite-size charge corrections, 13 runs: 2 to 3 s each on 4 vCPUs (AMD EPYC), summing to 31 s.", "Its runs, timed or not, include those on the perfect crystal, and the semilocal search for the defect's structures."]}}